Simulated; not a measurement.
{"material": "amorphous SiO₂/largely crystalline HfO₂ with an oxide layer of 75% Ge and 25% In", "family": "dipole layers between amorphous silica and largely crystalline hafnia", "design": {"dopant": "In", "codopant": "Ge", "share": 75}, "added_cations_1e14_per_cm2": {"Ge": 5.44, "In": 1.81}, "method": "Learned potentials made this structure. NEP89 quenched the two films, and PET-MAD relaxed them, and then, with every mass set to 25 u, melted the middle of the stack at 5000 K, held it at 3200 K for 4.5 ps, cooled it to 1400 K in 9 ps and then to 100 K, and relaxed it. r²SCAN at 500 eV (PAW, Γ point, dipole correction) then relaxed it for up to 12 steps, towards 0.12 eV/Å. Atoms tagged 0 stayed where the potentials put them, and those tagged 2 moved as one body. The undoped stacks' and crystalline oxides' values were calculated beforehand in the DFT code, with the same PAW files. A threshold shift is the vacuum step of a blank, which is the same stack with a layer of HfO₂, less this stack's.", "check_against_measurements": "This method missed its check: for six elements, differences between mean shifts were 0.32 V off, where 0.25 was allowed and predicting no change gives 0.44. That supports a large change's direction, and not its size. The other quantities are unchecked. No measured shift was compared for Ge. No measured shift was compared for In.", "limits": "There is no silicon channel, gate metal or fixed charge, and the layer was put at the interface by hand. The potentials have no explicit long-range electrostatics. PET-MAD's energies favour large dipoles more than r²SCAN's do, so it probably exaggerates differences between layers. The slab's free faces can set its gap. The melt's height is fixed by an assumed volume for each oxide, which the added thickness mostly repeats.", "note": "This is one small glass. Its step scatters from glass to glass by 0.6 to 1.2 V, depending on the layer, so only the mean of many is a prediction. A state's shares are as the DFT code divides it among the atoms, and another division would give other shares.", "zero_of_the_shifts": "The blank only adds HfO₂ to HfO₂, which should shift nothing, yet its vacuum step lies 0.26 ± 0.05 V from that of the stack with no layer, for an unknown cause. So the zero of these shifts is unsure by about that much, and those from the blank were mostly more negative than the measured ones. This layer's mean shift is negative from the blank and positive from the stack with no layer, so the calculation doesn't show which way it moves a threshold.", "threshold_shift_of_all_cells_V": {"mean": -0.107, "standard_error": 0.071, "cells": 124, "mean_from_the_stack_with_no_layer": 0.168}, "r2SCAN": {"vacuum_step_hafnia_less_silica_eV": -1.273, "slab_gap_eV": 4.018, "highest_filled_state_shares": {"Si": 0.0, "O": 0.94, "Hf": 0.06, "In": 0.0, "Ge": 0.0}, "lowest_empty_state_shares": {"Si": 0.08, "O": 0.59, "Hf": 0.03, "In": 0.2, "Ge": 0.1}, "threshold_shift_V": -0.593, "largest_force_left_eV_per_angstrom": 0.096, "dopants": {"Ge": {"effective_coordination_number": 4.27, "oxygen_bond_angstrom": 1.773, "share_of_its_oxygens_on_Si": 0.48, "share_of_its_oxygens_on_Hf": 0.52}, "In": {"effective_coordination_number": 4.02, "oxygen_bond_angstrom": 2.065, "share_of_its_oxygens_on_Si": 0.88, "share_of_its_oxygens_on_Hf": 0.25}}, "Si_O_Si_bridges": 38, "oxygens_on_one_Si": 20, "O_O_bonds": 0}, "structure_from_the_learned_potentials": {"cell_angstrom": [10.5, 10.5, 29.0], "elements": "Si O O O O Si O Si O O O O O O O O Si O O O O Si Si O Si Si Si Si O O O O O O O O O Si O O O Si Si O O O Si O Si Si Si Si O O Si O O O O O O O Si Si O O Si Si O Si O O O O O O O Hf O O O O O O Hf Hf Hf Hf Hf Hf Hf O O Hf Hf Hf Hf Hf Hf Hf Hf Hf Hf O O O O O Hf O O O Hf O O Hf O O O O O O O O O O O O O Hf O O Hf O O O O O Hf O O O O O In O O Ge O O O O O O O O O Ge In Ge O Ge O O O Ge Ge", "tags": "00000110011001011111111110001000100000011011111001110100100101001111111022111212111212111222212111111221221221112122111222122212221122221112211211111111111111111111111", "positions_angstrom": [[9.438, 1.567, 7.291], [3.667, 6.087, 7.45], [10.252, 8.343, 5.67], [7.912, 2.169, 7.443], [0.241, 3.894, 8.572], [1.114, 6.969, 11.231], [7.082, 3.649, 17.806], [0.986, 3.529, 7.198], [6.335, 0.138, 7.205], [5.478, 6.856, 9.517], [2.628, 1.979, 13.225], [3.45, 8.221, 8.973], [4.907, 9.695, 5.313], [0.902, 1.857, 11.071], [9.073, 8.654, 8.169], [0.408, 3.936, 13.674], [10.07, 4.843, 12.53], [6.601, 3.336, 11.421], [1.323, 5.832, 10.057], [4.913, 2.868, 13.726], [2.532, 7.434, 11.794], [6.46, 10.077, 12.37], [5.775, 1.714, 14.444], [0.63, 3.905, 18.01], [10.449, 5.1, 9.579], [6.342, 1.71, 7.56], [2.511, 9.424, 8.383], [1.383, 8.343, 5.873], [5.265, 7.135, 16.474], [2.467, 2.821, 7.321], [5.47, 8.047, 7.253], [5.261, 2.635, 6.744], [5.735, 1.837, 16.067], [9.355, 0.16, 6.51], [1.267, 4.969, 6.524], [10.402, 2.577, 6.435], [9.43, 6.233, 8.91], [3.481, 10.419, 5.725], [10.253, 1.352, 8.684], [1.785, 10.32, 9.489], [5.803, 8.802, 11.58], [2.72, 5.62, 6.203], [3.78, 2.902, 12.547], [9.892, 4.432, 10.964], [5.935, 2.006, 9.108], [7.938, 9.661, 12.964], [10.202, 1.231, 12.059], [7.583, 8.795, 5.925], [6.082, 9.27, 6.39], [5.875, 2.042, 10.707], [6.066, 6.712, 15.109], [9.257, 7.734, 9.497], [2.229, 6.995, 5.44], [0.06, 7.995, 10.464], [9.071, 9.065, 6.581], [2.196, 9.582, 5.155], [10.002, 10.476, 11.02], [1.453, 8.596, 7.479], [3.56, 4.339, 5.537], [7.879, 7.798, 10.343], [3.37, 10.364, 7.365], [0.252, 6.307, 12.503], [4.518, 7.212, 8.262], [3.714, 2.834, 6.224], [3.733, 1.171, 18.158], [8.545, 4.73, 13.124], [2.87, 9.301, 16.76], [6.376, 7.435, 10.805], [0.162, 1.077, 13.624], [0.531, 0.717, 9.941], [3.277, 4.377, 12.26], [3.457, 1.497, 5.294], [0.264, 9.758, 21.819], [3.768, 1.985, 22.027], [9.32, 5.931, 16.723], [9.824, 1.105, 16.811], [4.041, 9.204, 17.943], [7.267, 0.512, 23.408], [5.565, 3.36, 20.082], [7.263, 9.758, 21.82], [7.632, 10.449, 15.651], [7.237, 6.125, 18.023], [2.038, 3.304, 20.122], [5.515, 6.919, 23.838], [7.324, 4.639, 19.719], [3.766, 0.511, 23.406], [7.962, 1.733, 16.43], [7.269, 10.173, 19.688], [0.316, 4.518, 16.108], [2.015, 8.35, 22.303], [9.016, 3.103, 22.323], [9.014, 4.477, 23.792], [2.017, 1.662, 23.843], [8.955, 7.373, 18.441], [5.516, 8.349, 22.303], [0.044, 10.086, 19.797], [2.094, 2.38, 18.303], [5.444, 2.188, 18.335], [5.56, 7.428, 18.494], [3.82, 4.849, 19.763], [3.753, 10.196, 19.691], [7.264, 5.769, 23.418], [3.765, 5.769, 23.417], [5.362, 8.694, 20.135], [9.014, 6.918, 23.838], [5.514, 9.723, 23.77], [8.903, 5.952, 19.889], [2.013, 4.477, 23.792], [5.516, 3.101, 22.324], [2.058, 8.63, 20.03], [7.166, 1.076, 18.153], [1.731, 0.7, 19.499], [0.265, 5.768, 23.416], [5.612, 5.901, 19.901], [3.763, 4.509, 21.838], [0.266, 0.512, 23.406], [5.475, 0.741, 19.906], [3.38, 8.966, 15.301], [8.882, 3.574, 15.991], [0.264, 4.51, 21.837], [5.515, 4.477, 23.792], [7.266, 4.511, 21.837], [9.902, 9.04, 15.164], [0.266, 1.987, 22.028], [9.018, 9.722, 23.771], [2.014, 6.918, 23.836], [3.749, 3.641, 18.134], [3.765, 7.233, 22.021], [0.264, 7.232, 22.02], [9.016, 8.348, 22.303], [1.785, 5.608, 15.62], [9.03, 3.512, 20.19], [2.017, 3.101, 22.323], [9.016, 1.661, 23.845], [7.265, 7.232, 22.02], [7.267, 1.987, 22.029], [1.396, 2.727, 15.83], [7.328, 2.287, 14.175], [0.18, 4.834, 19.801], [5.518, 1.662, 23.845], [2.016, 9.724, 23.772], [2.04, 5.845, 20.184], [8.997, 0.666, 19.965], [3.76, 9.757, 21.818], [3.231, 6.926, 15.546], [6.148, 6.251, 11.845], [5.625, 0.286, 13.626], [2.026, 7.217, 18.906], [8.937, 2.176, 12.022], [0.381, 6.617, 18.65], [6.701, 5.229, 15.344], [4.338, 2.123, 11.224], [3.64, 6.524, 18.495], [4.754, 6.568, 14.141], [6.628, 0.718, 11.246], [7.29, 7.718, 14.786], [9.071, 8.562, 20.193], [7.757, 3.224, 12.716], [4.134, 6.191, 12.159], [0.0, 10.049, 16.491], [1.978, 7.989, 17.228], [7.814, 4.914, 16.643], [1.73, 10.5, 16.695], [7.265, 8.658, 18.314], [10.124, 9.152, 17.973], [8.2, 9.204, 14.632], [1.242, 2.385, 14.132]]}, "structure_after_r2SCAN": {"cell_angstrom": [10.5, 10.5, 29.0], "elements": "Si O O O O Si O Si O O O O O O O O Si O O O O Si Si O Si Si Si Si O O O O O O O O O Si O O O Si Si O O O Si O Si Si Si Si O O Si O O O O O O O Si Si O O Si Si O Si O O O O O O O Hf O O O O O O Hf Hf Hf Hf Hf Hf Hf O O Hf Hf Hf Hf Hf Hf Hf Hf Hf Hf O O O O O Hf O O O Hf O O Hf O O O O O O O O O O O O O Hf O O Hf O O O O O Hf O O O O O In O O Ge O O O O O O O O O Ge In Ge O Ge O O O Ge Ge", "tags": "00000110011001011111111110001000100000011011111001110100100101001111111022111212111212111222212111111221221221112122111222122212221122221112211211111111111111111111111", "positions_angstrom": [[9.438, 1.567, 7.291], [3.667, 6.087, 7.45], [10.252, 8.343, 5.67], [7.912, 2.169, 7.443], [0.241, 3.894, 8.572], [0.958, 6.918, 11.295], [6.688, 3.498, 17.595], [0.986, 3.529, 7.198], [6.335, 0.138, 7.205], [5.433, 6.742, 9.491], [2.401, 1.914, 13.169], [3.45, 8.221, 8.973], [4.907, 9.695, 5.313], [0.724, 1.807, 11.093], [9.073, 8.654, 8.169], [0.145, 3.802, 13.579], [9.845, 4.757, 12.462], [6.359, 3.277, 11.377], [1.229, 5.786, 10.133], [4.664, 2.809, 13.574], [2.368, 7.347, 11.898], [6.177, 9.995, 12.26], [5.453, 1.61, 14.298], [0.192, 3.785, 17.83], [10.383, 5.069, 9.578], [6.342, 1.71, 7.56], [2.511, 9.424, 8.383], [1.383, 8.343, 5.873], [4.805, 6.991, 16.275], [2.467, 2.821, 7.321], [5.47, 8.047, 7.253], [5.261, 2.635, 6.744], [5.356, 1.706, 15.907], [9.355, 0.16, 6.51], [1.267, 4.969, 6.524], [10.402, 2.577, 6.435], [9.43, 6.233, 8.91], [3.481, 10.419, 5.725], [10.253, 1.352, 8.684], [1.758, 10.298, 9.504], [5.59, 8.712, 11.44], [2.72, 5.62, 6.203], [3.518, 2.826, 12.412], [9.719, 4.367, 10.891], [5.849, 1.998, 9.069], [7.636, 9.562, 12.864], [9.969, 1.149, 11.987], [7.583, 8.795, 5.925], [6.082, 9.27, 6.39], [5.659, 1.987, 10.647], [5.675, 6.597, 14.952], [9.193, 7.721, 9.497], [2.229, 6.995, 5.44], [-0.039, 7.97, 10.506], [9.071, 9.065, 6.581], [2.196, 9.582, 5.155], [9.854, 10.412, 10.916], [1.453, 8.596, 7.479], [3.56, 4.339, 5.537], [7.788, 7.756, 10.305], [3.37, 10.364, 7.365], [0.02, 6.225, 12.492], [4.518, 7.212, 8.262], [3.714, 2.834, 6.224], [3.29, 1.024, 17.956], [8.316, 4.635, 13.04], [2.455, 9.157, 16.559], [6.295, 7.361, 10.777], [-0.092, 0.974, 13.555], [0.47, 0.666, 9.938], [3.041, 4.298, 12.074], [3.457, 1.497, 5.294], [-0.195, 9.601, 21.606], [3.309, 1.827, 21.814], [8.892, 5.829, 16.505], [9.467, 1.003, 16.698], [3.616, 9.066, 17.74], [6.808, 0.355, 23.194], [5.121, 3.213, 19.877], [6.804, 9.601, 21.607], [7.284, 10.341, 15.541], [6.792, 5.983, 17.797], [1.598, 3.158, 19.913], [5.056, 6.762, 23.625], [6.874, 4.492, 19.512], [3.307, 0.353, 23.193], [7.601, 1.626, 16.329], [6.813, 10.019, 19.495], [-0.091, 4.428, 15.948], [1.556, 8.192, 22.09], [8.557, 2.945, 22.11], [8.555, 4.319, 23.579], [1.558, 1.505, 23.63], [8.504, 7.237, 18.228], [5.056, 8.192, 22.09], [-0.41, 9.953, 19.598], [1.649, 2.238, 18.065], [4.994, 2.03, 18.146], [5.101, 7.282, 18.292], [3.353, 4.699, 19.554], [3.287, 10.053, 19.487], [6.806, 5.611, 23.204], [3.306, 5.612, 23.204], [4.904, 8.545, 19.932], [8.556, 6.761, 23.625], [5.055, 9.566, 23.557], [8.442, 5.812, 19.673], [1.554, 4.319, 23.579], [5.057, 2.944, 22.111], [1.609, 8.484, 19.819], [6.741, 0.948, 18.002], [1.273, 0.559, 19.287], [-0.194, 5.611, 23.203], [5.165, 5.748, 19.683], [3.304, 4.352, 21.625], [-0.193, 0.355, 23.193], [5.014, 0.587, 19.707], [2.968, 8.873, 15.086], [8.505, 3.453, 15.816], [-0.195, 4.353, 21.624], [5.056, 4.32, 23.578], [6.807, 4.354, 21.624], [9.546, 8.928, 14.99], [-0.194, 1.83, 21.814], [8.559, 9.564, 23.558], [1.555, 6.761, 23.623], [3.308, 3.493, 17.929], [3.306, 7.075, 21.808], [-0.195, 7.075, 21.806], [8.556, 8.19, 22.09], [1.376, 5.513, 15.457], [8.576, 3.369, 19.977], [1.558, 2.944, 22.11], [8.557, 1.504, 23.632], [6.806, 7.074, 21.807], [6.808, 1.829, 21.816], [1.086, 2.621, 15.761], [7.031, 2.14, 14.059], [-0.273, 4.705, 19.6], [5.059, 1.504, 23.632], [1.557, 9.566, 23.558], [1.576, 5.705, 19.98], [8.543, 0.516, 19.793], [3.302, 9.6, 21.605], [2.79, 6.843, 15.202], [6.054, 6.191, 11.83], [5.296, 0.184, 13.481], [1.575, 7.079, 18.684], [8.685, 2.072, 11.936], [-0.07, 6.484, 18.433], [6.308, 5.108, 15.136], [4.102, 2.033, 11.102], [3.191, 6.383, 18.313], [4.414, 6.478, 13.93], [6.388, 0.645, 11.161], [6.907, 7.616, 14.701], [8.623, 8.419, 19.984], [7.521, 3.126, 12.657], [4.0, 6.073, 11.94], [-0.391, 9.935, 16.326], [1.549, 7.857, 17.006], [7.405, 4.786, 16.446], [1.33, 10.37, 16.504], [6.812, 8.513, 18.117], [9.678, 9.018, 17.772], [7.834, 9.084, 14.53], [0.998, 2.269, 14.066]]}, "run_times": ["melt and quench of 2 cells with the learned potential PET-MAD, 64 runs (167 atoms): 2,345 to 8,513 s each on 4 vCPUs (AMD EPYC, Intel Xeon).", "r²SCAN relaxation, 126 runs (167 atoms): 116 to 744 s each on 16 vCPUs (AMD EPYC, Intel Xeon).", "HSE06 single point, 4 runs (167 atoms): 436 to 985 s each on 16 vCPUs (AMD EPYC, Intel Xeon).", "r²SCAN relaxation (167 atoms): 988 s on 16 vCPUs (Intel Xeon)."]}